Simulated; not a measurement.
{"formula": "FeCuSb", "space_group": "P4/nmm", "property": "electric field gradients and quadrupole couplings", "method": {"name": "r²SCAN", "program": "dft", "known_error": "In our tests on 74 crystals, none a known magnet or with a U, 83 quadrupole couplings lay typically 10% from the measured ones, but small ones can be far off, and in four salts with nearly degenerate d orbitals Fe's Mössbauer splittings were mostly 1.6 to 3 times too large."}, "notes": ["The gradients are for atoms at rest. Vzz is the tensor's principal value of largest size. A coupling is the size of eQVzz/h, for the isotope's tabulated quadrupole moment Q (Stone, IAEA, INDC(NDS)-0833, 2021).", "Spin–orbit coupling is left out, which can move the gradients at and beside Sb. In our tests it moved some heavy elements' by next to nothing, and Bi's in Bi₂Se₃ by over half.", "The gradients are those of the magnetic state, whose order, uneven filling of the orbitals or slight distortion can give a site a gradient or an asymmetry that the structure's symmetry forbids. Where it makes a site's atoms differ, the largest is given. An NQR line leaves out the hyperfine field of that order, which would split it.", "The remaining notes are on the crystal's structure and ground state.", "r²SCAN puts the magnetic metals Cr, Fe and Co too low in energy beside many of their compounds, so one that has been made can seem unstable, most of all where that element is among its competing phases.", "In square sheets of Fe in tetrahedra, r²SCAN gives moments that are too large, and often a gap. Real crystals with such sheets are mostly metals, with smaller moments or, as in FeSe and LiFeAs, no magnetic order.", "r²SCAN can give a metal moments that are too large, or that the real one lacks, and can choose the wrong order."], "caution": "Some of these results are doubtful; see the notes after them.", "structure": {"origin_choice": 2, "cell": {"a": 3.872, "c": 6.382}, "sites": [["Fe", "2a", 0.75, 0.25, 0], ["Cu", "2c", 0.25, 0.25, 0.2774], ["Sb", "2c", 0.25, 0.25, 0.6965]], "relaxed_in": "r²SCAN", "starting_structure": "a calculated one from the Materials Cloud three-dimensional crystals database, as copied in the data set Massive Atomic Diversity"}, "values": {"sites": {"Fe": {"Vzz_1e21_V_per_m2": 0.5, "asymmetry": 0.0}, "Cu": {"Vzz_1e21_V_per_m2": -1.35, "asymmetry": 0.0, "Vzz_axis": "along c (towards a neighbouring Sb)", "isotope": "63Cu", "quadrupole_coupling_size_MHz": 7.17, "highest_NQR_line_MHz": 3.58}, "Sb": {"Vzz_1e21_V_per_m2": -9.91, "asymmetry": 0.0, "isotope": "121Sb", "quadrupole_coupling_size_MHz": 130, "highest_NQR_line_MHz": 39.0}}}, "ground_state": {"method": "r²SCAN", "program": "dft", "energy_above_hull_meV_per_atom": 45, "magnetic_order": "ferromagnetic"}, "notes_on_the_results": {"notes": ["By Löwdin's projections, Cu's d orbitals hold 9.74 electrons, and dxy + dx²−y² − (dxz + dyz)/2 − dz² is −0.01, with z along the axis of Vzz. These counts move charge from anions to cations, so they compare only between sites with like neighbours, and to about 0.03 electron. A positive imbalance makes Vzz more positive, but uneven p orbitals, which aren't counted, often outweigh it.", "At Fe and Sb, a coarser mesh of k-points may change the gradient by up to a quarter, or by 0.04 × 10²¹ V/m² where it is small."]}, "run_times": {"this_property": ["r²SCAN single point with electric field gradients, 2 runs (6 atoms, spin-polarised): 46 s (1,960 k-points) and 75 s (4,050 k-points) on 16 vCPUs (Intel Xeon).", "r²SCAN single point (6 atoms, 968 k-points, spin-polarised): 79 s on 4 vCPUs (Intel Xeon).", "Together these used 38 vCPU-minutes."]}}